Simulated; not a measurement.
{"series": "Responses to fields and strains: GaN with 2 X on cation sites, in a cell of 48 formula units, stress-free", "what_changes": "the element X", "about": "These values are gathered from the members' own records, and the series may have further members that aren't given here. A pair of members is compared in the methods that have both. The methods disagree on it if two put it in opposite orders, each by more than any stated margin, and it's otherwise too close to tell if one is within that margin. Signs are counted likewise. A percentage is null where the mean size is within the margin. Agreement between methods doesn't show that they're right.", "quantities": [{"quantity": "the wurtzite phase's static permittivity along c", "methods_and_checks": ["DFT, for one domain at 0 K, from structures that the learned potential PET-MAD proposed. Each functional has its own relaxations. Against measurements, the static permittivity of stress-free cells in r²SCAN+rVV10 had errors of +0 to +1% (2 values) in GaN."], "members": [{"member": "Sc", "r²SCAN+rVV10": 10.79, "r²SCAN": 10.88, "PBEsol": 11.44, "LDA": 10.96, "HSE06": 10.52}, {"member": "B", "r²SCAN+rVV10": 10.64, "r²SCAN": 10.73, "PBEsol": 11.25, "LDA": 10.76, "HSE06": 10.36}, {"member": "Y", "r²SCAN+rVV10": 10.96, "r²SCAN": 11.05, "PBEsol": 11.62, "LDA": 11.14, "HSE06": 10.69}, {"member": "Gd", "r²SCAN+rVV10": 10.99, "r²SCAN": 11.08, "PBEsol": 11.65, "LDA": 11.17, "HSE06": 10.72}, {"member": "La", "r²SCAN+rVV10": 11.45, "r²SCAN": 11.55, "PBEsol": 12.16, "LDA": 11.67, "HSE06": 11.12}, {"member": "Lu", "r²SCAN+rVV10": 10.76, "r²SCAN": 10.85, "PBEsol": 11.41, "LDA": 10.93, "HSE06": 10.52}, {"member": "In", "r²SCAN+rVV10": 10.7, "r²SCAN": 10.79, "PBEsol": 11.37, "LDA": 10.87, "HSE06": 10.41}, {"member": "Er", "r²SCAN+rVV10": 10.86, "r²SCAN": 10.95, "PBEsol": 11.51, "LDA": 11.03, "HSE06": 10.6}, {"member": "Nd", "r²SCAN+rVV10": 11.16, "r²SCAN": 11.25, "PBEsol": 11.83, "LDA": 11.34, "HSE06": 10.86}, {"member": "Dy", "r²SCAN+rVV10": 10.92, "r²SCAN": 11.01, "PBEsol": 11.57, "LDA": 11.09, "HSE06": 10.66}, {"member": "Yb", "r²SCAN+rVV10": 10.81, "r²SCAN": 10.89, "PBEsol": 11.45, "LDA": 10.97, "HSE06": 10.55}, {"member": "Sb", "r²SCAN+rVV10": 12.56, "r²SCAN": 12.68, "PBEsol": 14.19, "LDA": 13.35, "HSE06": 11.89}, {"member": "Cr", "note": "Its own record lists a doubt. In r²SCAN+rVV10 and r²SCAN the wurtzite phase's gap is under 0.6 eV, where a functional's error in the gap can weigh heavily on the responses.", "r²SCAN+rVV10": 10.8, "r²SCAN": 10.88, "HSE06": 10.48}, {"member": "Fe", "r²SCAN+rVV10": 10.82, "r²SCAN": 10.91, "PBEsol": 11.65, "LDA": 11.19, "HSE06": 10.48}], "agreement": {"margin": 0.05, "all methods": {"on_each_member's_sign": {"agree": 14, "disagree": 0}, "on_each_pair's_order": {"agree": 72, "disagree": 3, "too_close_to_tell": 16}}, "r²SCAN against r²SCAN+rVV10": {"on_each_member's_sign": {"agree": 14, "disagree": 0}, "on_each_pair's_order": {"agree": 78, "disagree": 0, "too_close_to_tell": 13}, "mean_difference": 0.0914, "mean_absolute_difference_as_percent_of_the_mean_size": 0.8, "mean_absolute_difference_in_changes_between_members_as_percent_of_their_mean_size": 1.9}, "HSE06 against r²SCAN+rVV10": {"on_each_member's_sign": {"agree": 14, "disagree": 0}, "on_each_pair's_order": {"agree": 76, "disagree": 0, "too_close_to_tell": 15}, "mean_difference": -0.311, "mean_absolute_difference_as_percent_of_the_mean_size": 2.8, "mean_absolute_difference_in_changes_between_members_as_percent_of_their_mean_size": 19.7}, "PBEsol against r²SCAN+rVV10": {"on_each_member's_sign": {"agree": 13, "disagree": 0}, "on_each_pair's_order": {"agree": 65, "disagree": 1, "too_close_to_tell": 12}, "mean_difference": 0.745, "mean_absolute_difference_as_percent_of_the_mean_size": 6.7, "mean_absolute_difference_in_changes_between_members_as_percent_of_their_mean_size": 41.5}, "LDA against r²SCAN+rVV10": {"on_each_member's_sign": {"agree": 13, "disagree": 0}, "on_each_pair's_order": {"agree": 66, "disagree": 1, "too_close_to_tell": 11}, "mean_difference": 0.235, "mean_absolute_difference_as_percent_of_the_mean_size": 2.1, "mean_absolute_difference_in_changes_between_members_as_percent_of_their_mean_size": 29.8}}}, {"quantity": "the wurtzite phase's e33, in C/m²", "methods_and_checks": ["DFT, for one domain at 0 K, from structures that the learned potential PET-MAD proposed. Each functional has its own relaxations. This quantity wasn't checked against measurements in GaN."], "members": [{"member": "Sc", "r²SCAN+rVV10": 0.87, "r²SCAN": 0.81, "PBEsol": 0.83, "LDA": 0.89, "HSE06": 0.85}, {"member": "B", "r²SCAN+rVV10": 0.74, "r²SCAN": 0.67, "PBEsol": 0.71, "LDA": 0.78, "HSE06": 0.73}, {"member": "Y", "r²SCAN+rVV10": 0.92, "r²SCAN": 0.85, "PBEsol": 0.88, "LDA": 0.94, "HSE06": 0.9}, {"member": "Gd", "r²SCAN+rVV10": 0.88, "r²SCAN": 0.81, "PBEsol": 0.84, "LDA": 0.9, "HSE06": 0.86}, {"member": "La", "r²SCAN+rVV10": 0.85, "r²SCAN": 0.78, "PBEsol": 0.83, "LDA": 0.89, "HSE06": 0.83}, {"member": "Lu", "r²SCAN+rVV10": 0.87, "r²SCAN": 0.81, "PBEsol": 0.83, "LDA": 0.89, "HSE06": 0.86}, {"member": "In", "r²SCAN+rVV10": 0.82, "r²SCAN": 0.75, "PBEsol": 0.77, "LDA": 0.83, "HSE06": 0.79}, {"member": "Er", "r²SCAN+rVV10": 0.89, "r²SCAN": 0.82, "PBEsol": 0.85, "LDA": 0.91, "HSE06": 0.87}, {"member": "Nd", "r²SCAN+rVV10": 0.85, "r²SCAN": 0.78, "PBEsol": 0.82, "LDA": 0.89, "HSE06": 0.84}, {"member": "Dy", "r²SCAN+rVV10": 0.88, "r²SCAN": 0.82, "PBEsol": 0.85, "LDA": 0.91, "HSE06": 0.87}, {"member": "Yb", "r²SCAN+rVV10": 0.89, "r²SCAN": 0.82, "PBEsol": 0.84, "LDA": 0.91, "HSE06": 0.87}, {"member": "Sb", "r²SCAN+rVV10": 0.3, "r²SCAN": 0.21, "PBEsol": 0.1, "LDA": 0.25, "HSE06": 0.34}, {"member": "Cr", "note": "Its own record lists a doubt. In r²SCAN+rVV10 and r²SCAN the wurtzite phase's gap is under 0.6 eV, where a functional's error in the gap can weigh heavily on the responses.", "r²SCAN+rVV10": 0.87, "r²SCAN": 0.8, "HSE06": 0.85}, {"member": "Fe", "r²SCAN+rVV10": 0.78, "r²SCAN": 0.72, "PBEsol": 0.74, "LDA": 0.8, "HSE06": 0.76}], "agreement": {"margin": 0.015, "all methods": {"on_each_member's_sign": {"agree": 14, "disagree": 0}, "on_each_pair's_order": {"agree": 63, "disagree": 0, "too_close_to_tell": 28}}, "r²SCAN against r²SCAN+rVV10": {"on_each_member's_sign": {"agree": 14, "disagree": 0}, "on_each_pair's_order": {"agree": 71, "disagree": 0, "too_close_to_tell": 20}, "mean_difference": -0.0686, "mean_absolute_difference_as_percent_of_the_mean_size": 8.4, "mean_absolute_difference_in_changes_between_members_as_percent_of_their_mean_size": 5.8}, "HSE06 against r²SCAN+rVV10": {"on_each_member's_sign": {"agree": 14, "disagree": 0}, "on_each_pair's_order": {"agree": 71, "disagree": 0, "too_close_to_tell": 20}, "mean_difference": -0.0136, "mean_absolute_difference_as_percent_of_the_mean_size": 2.4, "mean_absolute_difference_in_changes_between_members_as_percent_of_their_mean_size": 10.9}, "PBEsol against r²SCAN+rVV10": {"on_each_member's_sign": {"agree": 13, "disagree": 0}, "on_each_pair's_order": {"agree": 58, "disagree": 0, "too_close_to_tell": 20}, "mean_difference": -0.05, "mean_absolute_difference_as_percent_of_the_mean_size": 6.2, "mean_absolute_difference_in_changes_between_members_as_percent_of_their_mean_size": 25.0}, "LDA against r²SCAN+rVV10": {"on_each_member's_sign": {"agree": 13, "disagree": 0}, "on_each_pair's_order": {"agree": 60, "disagree": 0, "too_close_to_tell": 18}, "mean_difference": 0.0192, "mean_absolute_difference_as_percent_of_the_mean_size": 3.3, "mean_absolute_difference_in_changes_between_members_as_percent_of_their_mean_size": 15.5}}}, {"quantity": "the wurtzite phase's d33 with its plane clamped, in pm/V", "methods_and_checks": ["DFT, for one domain at 0 K, from structures that the learned potential PET-MAD proposed. Each functional has its own relaxations. This quantity wasn't checked against measurements in GaN."], "members": [{"member": "Sc", "r²SCAN+rVV10": 2.3, "r²SCAN": 2.15, "PBEsol": 2.31, "LDA": 2.33, "HSE06": 2.25}, {"member": "B", "r²SCAN+rVV10": 1.78, "r²SCAN": 1.65, "PBEsol": 1.81, "LDA": 1.85, "HSE06": 1.77}, {"member": "Y", "r²SCAN+rVV10": 2.5, "r²SCAN": 2.35, "PBEsol": 2.53, "LDA": 2.54, "HSE06": 2.46}, {"member": "Gd", "r²SCAN+rVV10": 2.37, "r²SCAN": 2.22, "PBEsol": 2.41, "LDA": 2.42, "HSE06": 2.34}, {"member": "La", "r²SCAN+rVV10": 2.3, "r²SCAN": 2.15, "PBEsol": 2.39, "LDA": 2.41, "HSE06": 2.26}, {"member": "Lu", "r²SCAN+rVV10": 2.34, "r²SCAN": 2.19, "PBEsol": 2.34, "LDA": 2.35, "HSE06": 2.32}, {"member": "In", "r²SCAN+rVV10": 2.07, "r²SCAN": 1.93, "PBEsol": 2.07, "LDA": 2.09, "HSE06": 2.02}, {"member": "Er", "r²SCAN+rVV10": 2.4, "r²SCAN": 2.25, "PBEsol": 2.42, "LDA": 2.43, "HSE06": 2.37}, {"member": "Nd", "r²SCAN+rVV10": 2.3, "r²SCAN": 2.15, "PBEsol": 2.37, "LDA": 2.39, "HSE06": 2.29}, {"member": "Dy", "r²SCAN+rVV10": 2.39, "r²SCAN": 2.24, "PBEsol": 2.42, "LDA": 2.44, "HSE06": 2.37}, {"member": "Yb", "r²SCAN+rVV10": 2.39, "r²SCAN": 2.24, "PBEsol": 2.4, "LDA": 2.41, "HSE06": 2.36}, {"member": "Sb", "r²SCAN+rVV10": 0.8, "r²SCAN": 0.58, "PBEsol": 0.3, "LDA": 0.68, "HSE06": 0.93}, {"member": "Cr", "note": "Its own record lists a doubt. In r²SCAN+rVV10 and r²SCAN the wurtzite phase's gap is under 0.6 eV, where a functional's error in the gap can weigh heavily on the responses. The wurtzite phase's softest strain has a modulus of 90 GPa in r²SCAN+rVV10, 89 GPa in r²SCAN and 50 GPa in HSE06, so the constants d that involve it are uncertain.", "r²SCAN+rVV10": 2.25, "r²SCAN": 2.1, "HSE06": 2.2}, {"member": "Fe", "r²SCAN+rVV10": 1.97, "r²SCAN": 1.84, "PBEsol": 1.99, "LDA": 2.01, "HSE06": 1.94}], "agreement": {"margin": 0.05, "all methods": {"on_each_member's_sign": {"agree": 14, "disagree": 0}, "on_each_pair's_order": {"agree": 64, "disagree": 1, "too_close_to_tell": 26}}, "r²SCAN against r²SCAN+rVV10": {"on_each_member's_sign": {"agree": 14, "disagree": 0}, "on_each_pair's_order": {"agree": 73, "disagree": 0, "too_close_to_tell": 18}, "mean_difference": -0.151, "mean_absolute_difference_as_percent_of_the_mean_size": 7.0, "mean_absolute_difference_in_changes_between_members_as_percent_of_their_mean_size": 4.2}, "HSE06 against r²SCAN+rVV10": {"on_each_member's_sign": {"agree": 14, "disagree": 0}, "on_each_pair's_order": {"agree": 71, "disagree": 0, "too_close_to_tell": 20}, "mean_difference": -0.02, "mean_absolute_difference_as_percent_of_the_mean_size": 1.8, "mean_absolute_difference_in_changes_between_members_as_percent_of_their_mean_size": 9.5}, "PBEsol against r²SCAN+rVV10": {"on_each_member's_sign": {"agree": 13, "disagree": 0}, "on_each_pair's_order": {"agree": 55, "disagree": 0, "too_close_to_tell": 23}, "mean_difference": -0.0115, "mean_absolute_difference_as_percent_of_the_mean_size": 3.0, "mean_absolute_difference_in_changes_between_members_as_percent_of_their_mean_size": 25.8}, "LDA against r²SCAN+rVV10": {"on_each_member's_sign": {"agree": 13, "disagree": 0}, "on_each_pair's_order": {"agree": 55, "disagree": 0, "too_close_to_tell": 23}, "mean_difference": 0.0338, "mean_absolute_difference_as_percent_of_the_mean_size": 2.4, "mean_absolute_difference_in_changes_between_members_as_percent_of_their_mean_size": 13.2}}}, {"quantity": "the wurtzite phase's thickness coupling kt², in %", "methods_and_checks": ["DFT, for one domain at 0 K, from structures that the learned potential PET-MAD proposed. Each functional has its own relaxations. This quantity wasn't checked against measurements in GaN."], "members": [{"member": "Sc", "r²SCAN+rVV10": 2.0, "r²SCAN": 1.8, "PBEsol": 1.8, "LDA": 2.1, "HSE06": 2.0}, {"member": "B", "r²SCAN+rVV10": 1.4, "r²SCAN": 1.2, "PBEsol": 1.3, "LDA": 1.5, "HSE06": 1.4}, {"member": "Y", "r²SCAN+rVV10": 2.3, "r²SCAN": 2.0, "PBEsol": 2.1, "LDA": 2.4, "HSE06": 2.3}, {"member": "Gd", "r²SCAN+rVV10": 2.1, "r²SCAN": 1.8, "PBEsol": 1.9, "LDA": 2.2, "HSE06": 2.1}, {"member": "La", "r²SCAN+rVV10": 1.9, "r²SCAN": 1.6, "PBEsol": 1.8, "LDA": 2.0, "HSE06": 1.9}, {"member": "Lu", "r²SCAN+rVV10": 2.1, "r²SCAN": 1.8, "PBEsol": 1.9, "LDA": 2.1, "HSE06": 2.1}, {"member": "In", "r²SCAN+rVV10": 1.8, "r²SCAN": 1.5, "PBEsol": 1.6, "LDA": 1.8, "HSE06": 1.7}, {"member": "Er", "r²SCAN+rVV10": 2.2, "r²SCAN": 1.9, "PBEsol": 2.0, "LDA": 2.2, "HSE06": 2.2}, {"member": "Nd", "r²SCAN+rVV10": 1.9, "r²SCAN": 1.7, "PBEsol": 1.8, "LDA": 2.1, "HSE06": 2.0}, {"member": "Dy", "r²SCAN+rVV10": 2.1, "r²SCAN": 1.9, "PBEsol": 2.0, "LDA": 2.2, "HSE06": 2.1}, {"member": "Yb", "r²SCAN+rVV10": 2.2, "r²SCAN": 1.9, "PBEsol": 2.0, "LDA": 2.2, "HSE06": 2.2}, {"member": "Sb", "r²SCAN+rVV10": 0.2, "r²SCAN": 0.1, "PBEsol": 0.0, "LDA": 0.1, "HSE06": 0.3}, {"member": "Cr", "note": "Its own record lists a doubt. In r²SCAN+rVV10 and r²SCAN the wurtzite phase's gap is under 0.6 eV, where a functional's error in the gap can weigh heavily on the responses.", "r²SCAN+rVV10": 2.0, "r²SCAN": 1.7, "HSE06": 2.0}, {"member": "Fe", "r²SCAN+rVV10": 1.6, "r²SCAN": 1.4, "PBEsol": 1.4, "LDA": 1.6, "HSE06": 1.6}], "agreement": {"margin": 0.15, "all methods": {"on_each_member's_sign": {"agree": 13, "disagree": 0, "too_close_to_tell": 1}, "on_each_pair's_order": {"agree": 53, "disagree": 0, "too_close_to_tell": 38}}, "r²SCAN against r²SCAN+rVV10": {"on_each_member's_sign": {"agree": 13, "disagree": 0, "too_close_to_tell": 1}, "on_each_pair's_order": {"agree": 59, "disagree": 0, "too_close_to_tell": 32}, "mean_difference": -0.25, "mean_absolute_difference_as_percent_of_the_mean_size": 13.6, "mean_absolute_difference_in_changes_between_members_as_percent_of_their_mean_size": 13.5}, "HSE06 against r²SCAN+rVV10": {"on_each_member's_sign": {"agree": 14, "disagree": 0}, "on_each_pair's_order": {"agree": 61, "disagree": 0, "too_close_to_tell": 30}, "mean_difference": 0.00714, "mean_absolute_difference_as_percent_of_the_mean_size": 1.2, "mean_absolute_difference_in_changes_between_members_as_percent_of_their_mean_size": 8.2}, "PBEsol against r²SCAN+rVV10": {"on_each_member's_sign": {"agree": 12, "disagree": 0, "too_close_to_tell": 1}, "on_each_pair's_order": {"agree": 52, "disagree": 0, "too_close_to_tell": 26}, "mean_difference": -0.169, "mean_absolute_difference_as_percent_of_the_mean_size": 9.2, "mean_absolute_difference_in_changes_between_members_as_percent_of_their_mean_size": 8.8}, "LDA against r²SCAN+rVV10": {"on_each_member's_sign": {"agree": 12, "disagree": 0, "too_close_to_tell": 1}, "on_each_pair's_order": {"agree": 49, "disagree": 0, "too_close_to_tell": 29}, "mean_difference": 0.0538, "mean_absolute_difference_as_percent_of_the_mean_size": 3.8, "mean_absolute_difference_in_changes_between_members_as_percent_of_their_mean_size": 16.1}}}, {"quantity": "the wurtzite phase's C33, in GPa", "methods_and_checks": ["DFT, for one domain at 0 K, from structures that the learned potential PET-MAD proposed. Each functional has its own relaxations. Against measurements, the stiffness of stress-free cells in r²SCAN+rVV10 had errors of −2 to +5% (5 values) in GaN."], "members": [{"member": "Sc", "r²SCAN+rVV10": 379.0, "r²SCAN": 375.0, "PBEsol": 359.0, "LDA": 383.0, "HSE06": 378.0}, {"member": "B", "r²SCAN+rVV10": 414.0, "r²SCAN": 409.0, "PBEsol": 392.0, "LDA": 420.0, "HSE06": 412.0}, {"member": "Y", "r²SCAN+rVV10": 368.0, "r²SCAN": 364.0, "PBEsol": 347.0, "LDA": 371.0, "HSE06": 366.0}, {"member": "Gd", "r²SCAN+rVV10": 369.0, "r²SCAN": 365.0, "PBEsol": 348.0, "LDA": 372.0, "HSE06": 367.0}, {"member": "La", "r²SCAN+rVV10": 368.0, "r²SCAN": 363.0, "PBEsol": 346.0, "LDA": 371.0, "HSE06": 366.0}, {"member": "Lu", "r²SCAN+rVV10": 374.0, "r²SCAN": 370.0, "PBEsol": 353.0, "LDA": 378.0, "HSE06": 371.0}, {"member": "In", "r²SCAN+rVV10": 393.0, "r²SCAN": 389.0, "PBEsol": 372.0, "LDA": 399.0, "HSE06": 391.0}, {"member": "Er", "r²SCAN+rVV10": 370.0, "r²SCAN": 366.0, "PBEsol": 350.0, "LDA": 374.0, "HSE06": 368.0}, {"member": "Nd", "r²SCAN+rVV10": 369.0, "r²SCAN": 365.0, "PBEsol": 347.0, "LDA": 372.0, "HSE06": 366.0}, {"member": "Dy", "r²SCAN+rVV10": 369.0, "r²SCAN": 365.0, "PBEsol": 349.0, "LDA": 373.0, "HSE06": 367.0}, {"member": "Yb", "r²SCAN+rVV10": 372.0, "r²SCAN": 368.0, "PBEsol": 351.0, "LDA": 376.0, "HSE06": 370.0}, {"member": "Sb", "r²SCAN+rVV10": 370.0, "r²SCAN": 364.0, "PBEsol": 343.0, "LDA": 372.0, "HSE06": 370.0}, {"member": "Cr", "note": "Its own record lists a doubt. In r²SCAN+rVV10 and r²SCAN the wurtzite phase's gap is under 0.6 eV, where a functional's error in the gap can weigh heavily on the responses.", "r²SCAN+rVV10": 386.0, "r²SCAN": 382.0, "HSE06": 385.0}, {"member": "Fe", "r²SCAN+rVV10": 396.0, "r²SCAN": 391.0, "PBEsol": 374.0, "LDA": 401.0, "HSE06": 394.0}], "agreement": {"margin": 1.5, "all methods": {"on_each_member's_sign": {"agree": 14, "disagree": 0}, "on_each_pair's_order": {"agree": 68, "disagree": 6, "too_close_to_tell": 17}}, "r²SCAN against r²SCAN+rVV10": {"on_each_member's_sign": {"agree": 14, "disagree": 0}, "on_each_pair's_order": {"agree": 72, "disagree": 0, "too_close_to_tell": 19}, "mean_difference": -4.36, "mean_absolute_difference_as_percent_of_the_mean_size": 1.2, "mean_absolute_difference_in_changes_between_members_as_percent_of_their_mean_size": 4.1}, "HSE06 against r²SCAN+rVV10": {"on_each_member's_sign": {"agree": 14, "disagree": 0}, "on_each_pair's_order": {"agree": 71, "disagree": 0, "too_close_to_tell": 20}, "mean_difference": -1.86, "mean_absolute_difference_as_percent_of_the_mean_size": 0.5, "mean_absolute_difference_in_changes_between_members_as_percent_of_their_mean_size": 5.4}, "PBEsol against r²SCAN+rVV10": {"on_each_member's_sign": {"agree": 13, "disagree": 0}, "on_each_pair's_order": {"agree": 58, "disagree": 2, "too_close_to_tell": 18}, "mean_difference": -21.5, "mean_absolute_difference_as_percent_of_the_mean_size": 5.7, "mean_absolute_difference_in_changes_between_members_as_percent_of_their_mean_size": 11.7}, "LDA against r²SCAN+rVV10": {"on_each_member's_sign": {"agree": 13, "disagree": 0}, "on_each_pair's_order": {"agree": 59, "disagree": 0, "too_close_to_tell": 19}, "mean_difference": 3.92, "mean_absolute_difference_as_percent_of_the_mean_size": 1.0, "mean_absolute_difference_in_changes_between_members_as_percent_of_their_mean_size": 9.4}}}]}